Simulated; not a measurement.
{"formula": "HfFe6Zn6", "space_group": "Immm", "property": "electric field gradients and quadrupole couplings", "method": {"name": "r²SCAN", "program": "dft", "known_error": "In our tests on 74 crystals, none a known magnet or with a U, 83 quadrupole couplings lay typically 10% from the measured ones, but small ones can be far off, and in four salts with nearly degenerate d orbitals Fe's Mössbauer splittings were mostly 1.6 to 3 times too large."}, "notes": ["The gradients are for atoms at rest. Vzz is the tensor's principal value of largest size. A coupling is the size of eQVzz/h, for the isotope's tabulated quadrupole moment Q (Stone, IAEA, INDC(NDS)-0833, 2021). A site's number counts its element's sites in the structure's order.", "Spin–orbit coupling is left out, which can move the gradients at and beside Hf. In our tests it moved some heavy elements' by next to nothing, and Bi's in Bi₂Se₃ by over half.", "The gradients are those of the magnetic state, whose order, uneven filling of the orbitals or slight distortion can give a site a gradient or an asymmetry that the structure's symmetry forbids. Where it makes a site's atoms differ, the largest is given. An NQR line leaves out the hyperfine field of that order, which would split it.", "The remaining notes are on the crystal's structure and ground state.", "r²SCAN puts the magnetic metals Cr, Fe and Co too low in energy beside many of their compounds, so one that has been made can seem unstable, most of all where that element is among its competing phases.", "r²SCAN can give a metal moments that are too large, or that the real one lacks, and can choose the wrong order."], "caution": "Some of these results are doubtful; see the notes after them.", "values": {"sites": {"Hf": {"Vzz_1e21_V_per_m2": 6.92, "asymmetry": 0.48, "isotope": "177Hf", "quadrupole_coupling_size_MHz": 564, "highest_NQR_line_MHz": 118}, "Fe1": {"Vzz_1e21_V_per_m2": -7.66, "asymmetry": 0.76}, "Fe2": {"Vzz_1e21_V_per_m2": -8.17, "asymmetry": 0.57}, "Zn1": {"Vzz_1e21_V_per_m2": -6.86, "asymmetry": 0.33, "Vzz_axis": "along c", "isotope": "67Zn", "quadrupole_coupling_size_MHz": 20.3, "highest_NQR_line_MHz": 5.95}, "Zn2": {"Vzz_1e21_V_per_m2": -8.2, "asymmetry": 0.3, "Vzz_axis": "along c", "isotope": "67Zn", "quadrupole_coupling_size_MHz": 24.2, "highest_NQR_line_MHz": 7.13}, "Zn3": {"Vzz_1e21_V_per_m2": 4.98, "asymmetry": 0.88, "Vzz_axis": "along c (towards a neighbouring Zn)", "isotope": "67Zn", "quadrupole_coupling_size_MHz": 14.7, "highest_NQR_line_MHz": 3.97}}}, "structure": {"cell": {"a": 4.838, "b": 8.503, "c": 8.56}, "sites": [["Hf", "2a", 0, 0, 0], ["Fe", "4j", 0.5, 0, 0.2148], ["Fe", "8k", 0.25, 0.25, 0.25], ["Zn", "4g", 0, 0.3489, 0], ["Zn", "4h", 0, 0.2921, 0.5], ["Zn", "4i", 0, 0, 0.3384]], "relaxed_in": "r²SCAN", "starting_structure": "a calculated one from the Alexandria database"}, "ground_state": {"method": "r²SCAN", "program": "dft", "energy_above_hull_meV_per_atom": 96, "magnetic_order": "ferromagnetic"}, "notes_on_the_results": {"notes": ["At Hf, Fe1 and Fe2, a coarser mesh of k-points may change the gradient by up to a quarter, or by 0.04 × 10²¹ V/m² where it is small.", "Where the asymmetry is near 1, Vzz's sign and axis say little."]}, "run_times": {"this_property": ["r²SCAN single point with electric field gradients, 2 runs (13 atoms, spin-polarised): 45 s (500 k-points) and 85 s (1,215 k-points) on 16 vCPUs (AMD EPYC)."]}}